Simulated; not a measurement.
{"material": "amorphous SiO₂/largely crystalline HfO₂ with an oxide layer of 50% Ba and 50% W", "family": "dipole layers between amorphous silica and largely crystalline hafnia", "design": {"dopant": "Ba", "codopant": "W", "share": 50}, "added_cations_1e14_per_cm2": {"Ba": 3.63, "W": 3.63}, "method": "Learned potentials made this structure. NEP89 quenched the two films, and PET-MAD relaxed them, and then, with every mass set to 25 u, melted the middle of the stack at 5000 K, held it at 3200 K for 4.5 ps, cooled it to 1400 K in 9 ps and then to 100 K, and relaxed it. r²SCAN at 500 eV (PAW, Γ point, dipole correction) then relaxed it for up to 12 steps, towards 0.12 eV/Å. Atoms tagged 0 stayed where the potentials put them, and those tagged 2 moved as one body. The undoped stacks' and crystalline oxides' values were calculated beforehand in the DFT code, with the same PAW files. A threshold shift is the vacuum step of a blank, which is the same stack with a layer of HfO₂, less this stack's.", "check_against_measurements": "This method missed its check: for six elements, differences between mean shifts were 0.32 V off, where 0.25 was allowed and predicting no change gives 0.44. That supports a large change's direction, and not its size. The other quantities are unchecked. No measured shift was compared for Ba. No measured shift was compared for W.", "limits": "There is no silicon channel, gate metal or fixed charge, and the layer was put at the interface by hand. The potentials have no explicit long-range electrostatics. PET-MAD's energies favour large dipoles more than r²SCAN's do, so it probably exaggerates differences between layers. The slab's free faces can set its gap. The melt's height is fixed by an assumed volume for each oxide, which the added thickness mostly repeats.", "note": "This is one small glass. Its step scatters from glass to glass by 0.6 to 1.2 V, depending on the layer, so only the mean of many is a prediction. A state's shares are as the DFT code divides it among the atoms, and another division would give other shares.", "zero_of_the_shifts": "The blank only adds HfO₂ to HfO₂, which should shift nothing, yet its vacuum step lies 0.26 ± 0.05 V from that of the stack with no layer, for an unknown cause. So the zero of these shifts is unsure by about that much, and those from the blank were mostly more negative than the measured ones.", "threshold_shift_of_all_cells_V": {"mean": -0.804, "standard_error": 0.086, "cells": 128, "mean_from_the_stack_with_no_layer": -0.54}, "r2SCAN": {"vacuum_step_hafnia_less_silica_eV": 0.282, "slab_gap_eV": 2.96, "highest_filled_state_shares": {"O": 0.94, "Si": 0.0, "Hf": 0.04, "W": 0.0, "Ba": 0.02}, "lowest_empty_state_shares": {"O": 0.44, "Si": 0.01, "Hf": 0.0, "W": 0.54, "Ba": 0.01}, "threshold_shift_V": -2.073, "largest_force_left_eV_per_angstrom": 0.091, "dopants": {"Ba": {"effective_coordination_number": 5.44, "oxygen_bond_angstrom": 2.714, "share_of_its_oxygens_on_Si": 0.27, "share_of_its_oxygens_on_Hf": 0.45}, "W": {"effective_coordination_number": 3.9, "oxygen_bond_angstrom": 1.786, "share_of_its_oxygens_on_Si": 0.35, "share_of_its_oxygens_on_Hf": 0.24}}, "Si_O_Si_bridges": 43, "oxygens_on_one_Si": 11, "O_O_bonds": 0}, "structure_from_the_learned_potentials": {"cell_angstrom": [10.5, 10.5, 30.0], "elements": "O O Si O Si O Si O O O O Si O Si O O Si O O O O O O Si O O O O Si O O O Si Si Si O O Si O O Si O Si O O Si Si O O Si O Si Si O Si Si O O O O O O O O O O O Si O O Si Si Hf O O Hf O Hf Hf O O O O O O Hf O Hf O O O O O Hf Hf O Hf Hf O O Hf Hf O O Hf Hf Hf O O Hf O Hf O O O O O O Hf Hf O O O Hf O Hf O O O O O O O O O O O O Hf O O O Hf Hf O O O O O W Ba O O O O Ba Ba O O W Ba O W O O W O O", "tags": "111000110001001010101111110011110111101001001100010100001011100110110101222222112212222211212222122111211211212111222212121211211121111121121121111111111111111111111111", "positions_angstrom": [[5.365, 2.568, 8.981], [0.325, 3.936, 13.354], [2.812, 5.505, 11.581], [10.055, 2.446, 8.889], [4.059, 4.326, 5.939], [10.076, 6.903, 7.731], [3.017, 6.331, 17.575], [1.426, 10.282, 10.778], [9.13, 8.247, 5.852], [6.52, 6.773, 7.694], [8.006, 0.011, 5.784], [5.372, 6.457, 10.737], [5.602, 4.932, 5.873], [1.937, 6.441, 5.631], [0.637, 7.446, 9.682], [5.473, 0.71, 6.521], [7.179, 4.582, 12.006], [7.048, 4.171, 7.926], [8.602, 4.652, 12.733], [9.766, 10.467, 7.637], [8.946, 0.399, 10.107], [5.644, 7.835, 9.894], [4.003, 0.794, 10.284], [3.902, 1.916, 9.113], [5.281, 5.167, 9.698], [6.998, 6.096, 14.897], [3.003, 5.303, 5.093], [2.064, 6.485, 7.256], [8.939, 0.433, 11.73], [6.056, 3.846, 12.923], [2.607, 5.509, 9.949], [6.651, 6.09, 11.659], [3.913, 1.186, 6.365], [9.592, 6.762, 9.997], [6.249, 3.896, 9.311], [1.738, 1.87, 12.505], [1.479, 5.924, 12.397], [9.46, 9.825, 6.147], [7.219, 3.698, 10.599], [7.665, 1.368, 7.979], [1.809, 9.397, 5.888], [8.256, 7.633, 9.528], [6.841, 5.403, 6.87], [6.835, 9.361, 7.897], [9.491, 9.741, 12.572], [10.192, 5.409, 12.78], [6.793, 7.977, 8.753], [0.389, 10.054, 5.363], [3.007, 0.001, 5.656], [0.4, 2.793, 12.24], [3.948, 2.685, 5.647], [2.59, 4.433, 8.743], [1.074, 7.456, 8.092], [0.328, 6.162, 5.326], [9.141, 1.09, 8.653], [9.542, 6.713, 6.204], [0.516, 3.671, 10.874], [3.537, 4.511, 7.42], [1.044, 4.338, 8.292], [3.489, 4.122, 12.153], [9.729, 6.582, 11.629], [3.166, 1.264, 7.811], [1.465, 8.93, 7.451], [9.413, 5.182, 9.507], [4.033, 6.619, 11.651], [2.218, 7.992, 5.126], [9.607, 1.844, 12.224], [4.495, 3.453, 13.25], [8.254, 5.712, 6.091], [2.893, 3.059, 9.577], [6.946, 0.243, 7.027], [10.422, 3.924, 9.379], [9.882, 8.864, 24.47], [2.878, 2.367, 22.901], [8.127, 4.771, 24.896], [8.13, 0.957, 23.381], [9.876, 2.369, 22.898], [4.629, 0.957, 23.384], [4.738, 5.229, 19.592], [3.137, 6.737, 19.185], [2.878, 7.615, 22.884], [1.13, 10.009, 24.902], [6.262, 1.341, 19.179], [8.133, 10.013, 24.902], [9.88, 5.087, 23.082], [6.38, 8.866, 24.474], [6.378, 10.342, 23.092], [1.131, 6.202, 23.364], [2.816, 9.303, 19.051], [8.11, 1.246, 21.154], [4.626, 10.012, 24.907], [8.094, 6.479, 21.234], [9.885, 7.615, 22.882], [2.88, 3.62, 24.482], [6.379, 3.623, 24.478], [8.127, 2.327, 24.854], [2.873, 2.723, 20.794], [9.878, 3.621, 24.48], [9.881, 10.341, 23.086], [4.561, 9.06, 20.991], [2.865, 7.929, 20.797], [8.161, 5.305, 19.559], [4.631, 2.325, 24.858], [1.558, 5.692, 17.5], [6.352, 7.928, 20.759], [1.13, 0.956, 23.38], [9.828, 2.628, 20.721], [1.237, 6.47, 21.145], [1.13, 7.566, 24.84], [9.871, 7.947, 20.774], [1.13, 4.765, 24.898], [1.001, 5.197, 19.462], [9.821, 4.059, 19.105], [1.272, 0.048, 17.42], [6.38, 5.088, 23.076], [8.132, 7.573, 24.836], [6.375, 2.368, 22.897], [2.882, 5.085, 23.084], [4.606, 0.068, 19.57], [8.13, 6.206, 23.362], [2.913, 4.204, 19.371], [4.631, 4.769, 24.898], [6.442, 6.599, 19.23], [2.879, 8.864, 24.472], [1.052, 1.241, 21.232], [8.102, 10.448, 19.336], [1.125, 2.322, 24.855], [4.647, 6.494, 21.226], [7.291, 0.627, 12.106], [8.128, 3.81, 20.975], [6.382, 7.618, 22.883], [9.917, 9.345, 19.281], [4.674, 1.226, 21.251], [2.347, 9.743, 15.198], [8.061, 10.314, 17.355], [1.051, 3.73, 20.952], [4.633, 7.572, 24.836], [6.43, 4.074, 19.104], [6.421, 2.617, 20.75], [2.88, 10.34, 23.088], [9.858, 6.545, 19.374], [4.715, 3.739, 21.015], [4.63, 6.204, 23.363], [1.072, 0.036, 19.583], [4.289, 10.496, 17.174], [2.893, 1.329, 19.359], [4.583, 1.737, 12.886], [8.078, 8.997, 20.899], [5.748, 9.701, 14.107], [2.712, 0.552, 11.609], [5.523, 3.109, 16.708], [9.861, 1.34, 19.141], [3.246, 9.799, 12.654], [6.872, 1.575, 14.801], [6.245, 9.292, 19.156], [9.582, 1.375, 16.335], [6.521, 8.257, 16.759], [8.441, 3.79, 15.8], [1.178, 9.04, 21.027], [2.752, 9.617, 16.884], [0.961, 8.429, 13.064], [3.164, 7.769, 16.769], [8.551, 5.521, 15.43], [9.945, 6.182, 14.27], [4.388, 5.484, 17.439], [6.102, 0.763, 13.472], [8.577, 6.273, 17.026], [4.131, 3.56, 14.757]]}, "structure_after_r2SCAN": {"cell_angstrom": [10.5, 10.5, 30.0], "elements": "O O Si O Si O Si O O O O Si O Si O O Si O O O O O O Si O O O O Si O O O Si Si Si O O Si O O Si O Si O O Si Si O O Si O Si Si O Si Si O O O O O O O O O O O Si O O Si Si Hf O O Hf O Hf Hf O O O O O O Hf O Hf O O O O O Hf Hf O Hf Hf O O Hf Hf O O Hf Hf Hf O O Hf O Hf O O O O O O Hf Hf O O O Hf O Hf O O O O O O O O O O O O Hf O O O Hf Hf O O O O O W Ba O O O O Ba Ba O O W Ba O W O O W O O", "tags": "111000110001001010101111110011110111101001001100010100001011100110110101222222112212222211212222122111211211212111222212121211211121111121121121111111111111111111111111", "positions_angstrom": [[5.339, 2.604, 8.994], [0.265, 4.055, 13.31], [2.734, 5.637, 11.5], [10.055, 2.446, 8.889], [4.059, 4.326, 5.939], [10.076, 6.903, 7.731], [3.016, 7.295, 17.17], [1.38, 10.407, 10.861], [9.13, 8.247, 5.852], [6.52, 6.773, 7.694], [8.006, 0.011, 5.784], [5.314, 6.522, 10.691], [5.602, 4.932, 5.873], [1.937, 6.441, 5.631], [0.625, 7.48, 9.666], [5.473, 0.71, 6.521], [7.117, 4.689, 11.998], [7.048, 4.171, 7.926], [8.528, 4.788, 12.746], [9.766, 10.467, 7.637], [8.969, 0.408, 10.107], [5.609, 7.889, 9.849], [3.965, 0.813, 10.272], [3.878, 1.942, 9.117], [5.242, 5.215, 9.666], [6.957, 6.731, 14.576], [3.003, 5.303, 5.093], [2.064, 6.485, 7.256], [8.955, 0.511, 11.729], [5.96, 3.98, 12.897], [2.544, 5.583, 9.865], [6.586, 6.181, 11.62], [3.913, 1.186, 6.365], [9.583, 6.791, 9.95], [6.219, 3.939, 9.311], [1.776, 2.017, 12.506], [1.42, 6.056, 12.343], [9.46, 9.825, 6.147], [7.183, 3.778, 10.608], [7.665, 1.368, 7.979], [1.809, 9.397, 5.888], [8.248, 7.655, 9.496], [6.841, 5.403, 6.87], [6.835, 9.361, 7.897], [9.47, 9.821, 12.598], [10.141, 5.534, 12.741], [6.793, 7.977, 8.753], [0.389, 10.054, 5.363], [3.007, 0.001, 5.656], [0.43, 2.896, 12.208], [3.948, 2.685, 5.647], [2.556, 4.455, 8.712], [1.074, 7.456, 8.092], [0.328, 6.162, 5.326], [9.141, 1.09, 8.653], [9.542, 6.713, 6.204], [0.533, 3.75, 10.831], [3.537, 4.511, 7.42], [1.022, 4.326, 8.232], [3.426, 4.253, 12.01], [9.666, 6.643, 11.57], [3.166, 1.264, 7.811], [1.465, 8.93, 7.451], [9.403, 5.203, 9.464], [3.958, 6.739, 11.558], [2.218, 7.992, 5.126], [9.66, 1.921, 12.184], [4.368, 3.595, 13.156], [8.254, 5.712, 6.091], [2.864, 3.091, 9.554], [6.946, 0.243, 7.027], [10.407, 3.941, 9.342], [9.902, 9.896, 24.074], [2.898, 3.399, 22.505], [8.147, 5.803, 24.5], [8.15, 1.989, 22.985], [9.896, 3.401, 22.502], [4.649, 1.989, 22.988], [4.749, 6.222, 19.196], [3.093, 7.697, 18.782], [2.898, 8.646, 22.488], [1.15, 11.041, 24.506], [6.262, 2.337, 18.784], [8.153, 11.045, 24.506], [9.9, 6.119, 22.686], [6.4, 9.898, 24.078], [6.398, 11.373, 22.696], [1.151, 7.234, 22.968], [2.856, 10.28, 18.634], [8.127, 2.267, 20.754], [4.646, 11.044, 24.511], [8.119, 7.495, 20.823], [9.905, 8.647, 22.486], [2.9, 4.652, 24.086], [6.399, 4.655, 24.082], [8.147, 3.359, 24.457], [2.89, 3.726, 20.401], [9.898, 4.653, 24.084], [9.901, 11.373, 22.69], [4.562, 10.067, 20.623], [2.882, 8.922, 20.403], [8.185, 6.3, 19.147], [4.651, 3.357, 24.462], [1.567, 6.634, 17.054], [6.372, 8.927, 20.383], [1.15, 1.988, 22.984], [9.851, 3.644, 20.326], [1.246, 7.489, 20.746], [1.149, 8.598, 24.444], [9.907, 8.937, 20.384], [1.15, 5.797, 24.502], [1.027, 6.2, 19.067], [9.854, 5.054, 18.708], [1.294, 1.046, 17.079], [6.4, 6.12, 22.68], [8.152, 8.604, 24.439], [6.395, 3.4, 22.501], [2.901, 6.117, 22.688], [4.623, 1.055, 19.214], [8.15, 7.238, 22.966], [2.938, 5.171, 18.956], [4.651, 5.801, 24.502], [6.45, 7.603, 18.839], [2.899, 9.895, 24.076], [1.08, 2.275, 20.83], [8.138, 11.425, 18.976], [1.145, 3.354, 24.459], [4.654, 7.506, 20.814], [7.325, 0.823, 12.052], [8.152, 4.822, 20.575], [6.402, 8.65, 22.487], [9.957, 10.334, 18.91], [4.698, 2.244, 20.857], [2.253, 10.692, 14.863], [8.116, 11.192, 17.019], [1.075, 4.76, 20.557], [4.653, 8.604, 24.439], [6.436, 5.067, 18.725], [6.444, 3.632, 20.364], [2.899, 11.372, 22.692], [9.89, 7.553, 18.958], [4.728, 4.756, 20.626], [4.65, 7.236, 22.967], [1.093, 1.04, 19.209], [4.315, 11.481, 16.743], [2.928, 2.318, 18.967], [4.504, 1.905, 12.764], [8.106, 9.997, 20.513], [5.75, 10.003, 14.041], [2.718, 0.631, 11.65], [5.462, 3.759, 16.542], [9.884, 2.33, 18.751], [3.277, 9.829, 12.621], [6.823, 1.928, 14.659], [6.255, 10.289, 18.803], [9.673, 2.223, 15.985], [6.536, 9.085, 16.531], [8.079, 4.388, 15.714], [1.222, 10.058, 20.642], [2.763, 10.604, 16.53], [0.966, 8.573, 13.287], [3.127, 8.74, 16.371], [8.388, 6.065, 15.273], [9.928, 6.396, 14.178], [4.406, 6.48, 17.036], [6.093, 1.049, 13.372], [8.435, 6.916, 16.822], [3.918, 3.75, 14.627]]}, "run_times": ["melt and quench of 2 cells with the learned potential PET-MAD, 64 runs (168 atoms): 2,217 to 6,016 s each on 4 vCPUs (AMD EPYC, Intel Xeon).", "r²SCAN relaxation, 128 runs (168 atoms): 144 to 1,282 s each on 16 vCPUs (AMD EPYC, Intel Xeon).", "HSE06 single point, 4 runs (168 atoms): 447 to 1,241 s each on 16 vCPUs (AMD EPYC, Intel Xeon)."]}